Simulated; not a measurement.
{"formula": "GaTaO4", "space_group": "P2/c", "property": "band gap under pressure", "method": {"name": "r²SCAN, from cells of slightly less and more volume with the shape and atoms relaxed, at 0 K", "program": "dft", "known_error": "In our tests of r²SCAN on nine mostly stiff crystals without moments, the gap's dE/d ln V was on average 1.0 eV from the measured one and its dE/dP 7 meV per GPa, though a soft crystal's error per GPa can be many times that."}, "notes": ["The slopes leave out spin–orbit coupling, which can change them.", "The remaining notes are on the crystal's structure and ground state.", "In a wide-gap oxide of Ti, V, Nb, Ta, Mo or W, the gap in r²SCAN is typically 0 to 15% below the measured edge of absorption, by our tests."], "values": {"gap_slope_with_pressure_meV_per_GPa": 18.3, "gap_slope_with_log_volume_eV": -4.05, "least_direct_gap_slope_with_log_volume_eV": -4.57, "hydrostatic_bulk_modulus_GPa": 221}, "structure": {"cell": {"a": 4.595, "b": 5.574, "c": 4.966, "beta": 90.53}, "sites": [["Ga", "2e", 0, 0.1617, 0.25], ["Ta", "2f", 0.5, 0.6797, 0.25], ["O", "4g", 0.229, 0.1139, 0.9207], ["O", "4g", 0.2718, 0.386, 0.4194]], "relaxed_in": "r²SCAN", "starting_structure": "a calculated one from the Materials Cloud three-dimensional crystals database, as copied in the data set Massive Atomic Diversity"}, "ground_state": {"method": "r²SCAN", "program": "dft", "energy_above_hull_meV_per_atom": 0, "band_gap_eV": 4.09, "band_gap_with_spin_orbit_eV": 4.08, "magnetic_order": "none"}, "notes_on_the_results": {"notes": ["With 2% less and more volume (steps of 0.02 in ln V), and the shape and atoms relaxed, the pressure changes by +4.60 and −4.26 GPa, which is a bulk modulus of 221 GPa. Each 1% of volume changes a by 0.30%, b by 0.39% and c by 0.31%, and the angles too.", "The r²SCAN gap changes by +80 meV when squeezed and by −82 meV when stretched, so dE/d ln V is −4.05 eV and dE/dP is 18.3 meV per GPa.", "The least direct gap changes by +92 meV when squeezed and by −90 meV when stretched, so its dE/d ln V is −4.57 eV and its dE/dP is 20.6 meV per GPa."]}, "run_times": {"this_property": ["r²SCAN relaxation in a fixed cell, 7 runs (12 atoms, 300 k-points): from 10 s (3 steps) to 40 s (6 steps) on 16 vCPUs, summing to 2.6 min.", "r²SCAN single point with band energies, 3 runs (12 atoms, 72 k-points, bands at 78 k-points): 6 to 18 s each on 4 vCPUs (AMD EPYC), summing to 30 s.", "Together these used 44 vCPU-minutes."]}}